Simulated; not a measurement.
{"formula": "V6Mo5As", "space_group": "Immm", "property": "Bader charges", "method": {"name": "r²SCAN, with Bader's analysis of the density", "program": "our DFT code", "known_error": "In our tests on over 100 crystals, our DFT code's and VASP's mean charges of an element differed by 0.01 e in the median, and by about 0.3 e at most, in perchlorates, where our DFT code's match a calculation with all the electrons."}, "notes": ["A Bader charge is not an oxidation state: in a salt it's usually smaller, and in an alloy it also counts how the atoms share the space.", "Our own script averages the atoms' charges, and gives any maximum of the density on a bond between two like atoms of a non-metal or metalloid to those atoms.", "Electrons between the atoms, as in an electride, count as an atom's unless the density has a maximum there."], "values": {"mean_charges_e": {"V": 0.7, "Mo": -0.59, "As": -1.22}, "mean_basin_volumes_Å3": {"V": 10.6, "Mo": 17.6, "As": 18.8}}, "structure": {"cell": {"a": 4.314, "b": 6.122, "c": 12.928}, "sites": [["V", "4g", 0, 0.2403, 0], ["V", "8l", 0, 0.2521, 0.3315], ["Mo", "2b", 0, 0.5, 0.5], ["Mo", "4i", 0, 0, 0.1688], ["Mo", "4j", 0.5, 0, 0.339], ["As", "2c", 0.5, 0.5, 0]], "relaxed_in": "r²SCAN", "starting_structure": "a calculated one from the Alexandria database"}, "ground_state": {"method": "r²SCAN", "program": "our DFT code", "energy_above_hull_meV_per_atom": 90, "magnetic_order": "none"}, "run_times": {"this_property": ["Our DFT code, r²SCAN single point with Bader charges (12 atoms, 540 k-points): 13 s on 16 vCPUs (AMD EPYC)."]}}